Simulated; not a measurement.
{"formula": "B2O3", "space_group": "P3_121", "property": "infrared spectrum", "method": {"name": "r²SCAN, from the harmonic vibrations at Γ and the Born charges", "program": "dft", "known_error": "In our tests of r²SCAN on 200 measured infrared and Raman lines of 41 crystals, half of the frequencies were within 1.6% and nine in ten within 7%, soft ones worst, but no intensity was compared with a measurement."}, "notes": ["By symmetry, the optical modes are 7A1, seen in Raman spectra alone; 7A2, seen in infrared spectra alone; and 14E, seen in both Raman and infrared spectra.", "The lines are at their harmonic, transverse frequencies. Stability away from Γ wasn't calculated. Intensities are areas, averaged over directions and for a mole of the formula as it's written. A relative one has the largest as 100, and is null where symmetry forbids the line. Brackets give the direction of the field that is absorbed. Only the main shares of the kinetic energy are given. A line with no motion named may still stretch bonds.", "The remaining notes are on the crystal's structure and ground state.", "The gap in r²SCAN is typically 20 to 30% too narrow, by our tests."], "values": {"infrared_active_lines": 21, "strongest_line_cm-1": 1262, "its_intensity_km_per_mol": 2419, "total_intensity_km_per_mol": 5528, "highest_polar_longitudinal_frequency_cm-1": 1588, "lines": [{"frequency_cm-1": 123, "symmetry": "A2 (∥ c)", "relative_intensity": 0, "raman_active": false, "kinetic_energy": "O 76%, B 24%"}, {"frequency_cm-1": 125, "symmetry": "E (⊥ c)", "relative_intensity": 0, "raman_active": true, "kinetic_energy": "O 71%, B 29%"}, {"frequency_cm-1": 190, "symmetry": "A1", "relative_intensity": null, "raman_active": true, "kinetic_energy": "O 97%"}, {"frequency_cm-1": 217, "symmetry": "E (⊥ c)", "relative_intensity": 0, "raman_active": true, "kinetic_energy": "O 85%"}, {"frequency_cm-1": 264, "symmetry": "E (⊥ c)", "relative_intensity": 0, "raman_active": true, "kinetic_energy": "O 96%"}, {"frequency_cm-1": 306, "symmetry": "E (⊥ c)", "relative_intensity": 0, "raman_active": true, "kinetic_energy": "O 89%"}, {"frequency_cm-1": 312, "symmetry": "A1", "relative_intensity": null, "raman_active": true, "kinetic_energy": "O 74%, B 26%"}, {"frequency_cm-1": 326, "symmetry": "A2 (∥ c)", "relative_intensity": 0, "raman_active": false, "kinetic_energy": "O 91%"}, {"frequency_cm-1": 330, "symmetry": "A1", "relative_intensity": null, "raman_active": true, "kinetic_energy": "O 78%, B 22%"}, {"frequency_cm-1": 543, "symmetry": "E (⊥ c)", "relative_intensity": 0, "raman_active": true, "kinetic_energy": "O 61%, B 39%"}, {"frequency_cm-1": 592, "symmetry": "A2 (∥ c)", "relative_intensity": 10, "raman_active": false, "kinetic_energy": "B 62%, O 38%"}, {"frequency_cm-1": 616, "symmetry": "E (⊥ c)", "relative_intensity": 3, "raman_active": true, "kinetic_energy": "B 69%, O 31%"}, {"frequency_cm-1": 617, "symmetry": "A1", "relative_intensity": null, "raman_active": true, "kinetic_energy": "B 83%, O 17%"}, {"frequency_cm-1": 642, "symmetry": "E (⊥ c)", "relative_intensity": 10, "raman_active": true, "kinetic_energy": "B 64%, O 36%"}, {"frequency_cm-1": 695, "symmetry": "A2 (∥ c)", "relative_intensity": 0, "raman_active": false, "kinetic_energy": "O 75%, B 25%"}, {"frequency_cm-1": 697, "symmetry": "E (⊥ c)", "relative_intensity": 12, "raman_active": true, "kinetic_energy": "O 80%, B 20%"}, {"frequency_cm-1": 722, "symmetry": "A1", "relative_intensity": null, "raman_active": true, "kinetic_energy": "O 81%, B 19%"}, {"frequency_cm-1": 732, "symmetry": "E (⊥ c)", "relative_intensity": 0, "raman_active": true, "kinetic_energy": "O 76%, B 24%"}, {"frequency_cm-1": 1015, "symmetry": "E (⊥ c)", "relative_intensity": 0, "raman_active": true, "kinetic_energy": "O 73%, B 27%"}, {"frequency_cm-1": 1181, "symmetry": "A2 (∥ c)", "relative_intensity": 3, "raman_active": false, "kinetic_energy": "O 98%", "motion": "stretches B–O"}, {"frequency_cm-1": 1262, "symmetry": "E (⊥ c)", "relative_intensity": 100, "raman_active": true, "kinetic_energy": "B 55%, O 45%", "motion": "stretches B–O"}, {"frequency_cm-1": 1270, "symmetry": "A1", "relative_intensity": null, "raman_active": true, "kinetic_energy": "B 56%, O 44%", "motion": "stretches B–O"}, {"frequency_cm-1": 1280, "symmetry": "A2 (∥ c)", "relative_intensity": 0, "raman_active": false, "kinetic_energy": "B 86%", "motion": "stretches B–O"}, {"frequency_cm-1": 1286, "symmetry": "A1", "relative_intensity": null, "raman_active": true, "kinetic_energy": "B 91%", "motion": "stretches B–O"}, {"frequency_cm-1": 1294, "symmetry": "A2 (∥ c)", "relative_intensity": 55, "raman_active": false, "kinetic_energy": "B 59%, O 41%", "motion": "stretches B–O"}, {"frequency_cm-1": 1300, "symmetry": "E (⊥ c)", "relative_intensity": 6, "raman_active": true, "kinetic_energy": "B 91%", "motion": "stretches B–O"}, {"frequency_cm-1": 1390, "symmetry": "E (⊥ c)", "relative_intensity": 2, "raman_active": true, "kinetic_energy": "B 61%, O 39%", "motion": "stretches B–O"}, {"frequency_cm-1": 1477, "symmetry": "E (⊥ c)", "relative_intensity": 25, "raman_active": true, "kinetic_energy": "B 60%, O 40%", "motion": "stretches B–O"}]}, "structure": {"cell": {"a": 4.346, "c": 8.398}, "sites": [["B", "6c", 0.1682, 0.3977, 0.8914], ["O", "3a", 0.8398, 0, "1/3"], ["O", "6c", 0.1431, 0.5454, 0.462]], "relaxed_in": "r²SCAN", "starting_structure": "a measured one from the Crystallography Open Database"}, "ground_state": {"method": "r²SCAN", "program": "dft", "energy_above_hull_meV_per_atom": 0, "magnetic_order": "none"}, "notes_on_the_results": {"notes": ["The Born charges, as means over directions and each element's atoms, are 2.47 for B and −1.65 for O."]}, "run_times": {"this_property": ["r²SCAN DFPT Γ-point phonons, permittivity and Born charges with their ground state (15 atoms, 81 k-points, 81-point k-mesh for the density and further k-points of its own for the field's response): 16 s on 16 vCPUs (AMD EPYC)."]}}